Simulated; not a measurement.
{"material": "Pt₂Si on O-terminated diamond(111)", "family": "contacts to diamond", "design": {"semiconductor": "diamond", "face": "(111)", "contact": "Pt2Si", "termination": "O"}, "name": "Pt₂Si on O-terminated diamond(111)", "semiconductor": "diamond", "semiconductor_face": "(111)", "contact": "Pt2Si", "contact_structure": "ThH₂ type", "contact_space_group": "I4/mmm", "spin": "none, so any magnetic order is left out", "terminating_element": "O", "segregated_element": null, "method": "Periodic cells of alternating semiconductor and contact, each with two interfaces and its own orientation of the contact, which takes the strain. The learned potential PET-MAD chose each cell's endings and arrangement. Our DFT code then relaxed all but the semiconductor's middle in r²SCAN (PAW, 480 eV). A barrier joins r²SCAN's Fermi level to the bulk's HSE06 band edges through the electrostatic potential in that middle, with spin–orbit coupling in the valence edge. It and the interface energy are means of the cell's two interfaces. The interface energy is against the bulk semiconductor and the strained contact, whose strain energy is the learned potential's, at the chemical potentials given, which are in the middle of any range that is left free, and against the pure element for any added atoms. That with no reservoir has each cell at the potentials that favour it least, of those that the two crystals allow. A relaxation has settled once its forces are under 0.12 eV/Å and the next step promises under 0.03 eV, or once they are under 0.35 eV/Å and two steps have gained under 0.03 eV.", "check_against_measurements": {"summary": "This method failed its comparison with measurements on such contacts. Against published hole barriers of 38 contacts on bare or terminated diamond, it was 0.62 eV off (root mean square), and 0.31 eV too high on average. The difference between two contacts or terminations was 0.66 eV off, which ties with the 0.67 eV of predicting none. Compounds and interface energies are unchecked. That comparison came before terminated faces were made to keep their order, and a rerun of most of those cases was no better. The calculated gap is 5.30 eV, against a measured 5.47 (as quoted by Baumann and Nemanich, Journal of Applied Physics 83, 2072, 1998). So these values are this method's, and aren't known to be a real contact's.", "properties": {}}, "notes": ["the interface energy includes the added atoms' binding, against their own gas or crystal, so it can be negative", "every interface is clean and at 0 K; the search lets the outer 3 to 4 Å of each crystal mix, which for a reactive metal can take up most or all of the contact, as that may be only 11 Å thick", "the search is short and can miss the lowest arrangement, and the barriers have no image lowering or band bending", "the k-mesh is shifted to leave out the zone's centre, so states at a band's very edge aren't sampled; a negative barrier means that the Fermi level lies in the band, and its size is rough", "VASP supplied the band edges' small steps from the k-mesh to the true extrema, and the spin–orbit shift", "each face has one terminating atom for each of its outer atoms, and the search favoured arrangements that keep that layer on it under the contact"], "caution": "Some of these results are doubtful; see the notes after them.", "electron_barrier_eV": 3.08, "hole_barrier_eV": 2.21, "hse06_band_gap_eV": 5.3, "interface_energy_J_per_m2": -3.79, "interface_energy_with_no_reservoir_J_per_m2": -3.07, "values_are": "means over the cells", "cells_without_a_result": 0, "barrier_standard_error_eV": 0.37, "barrier_standard_error_is": "from the 0.52 eV by which such a contact's cells usually scatter", "chemical_potentials_against_the_elements_eV": {"C": 0.0, "Pt": -0.58, "Si": -1.16}, "cells": [{"contact_face": "(101)", "contact_strains_percent": [-2.5, -6.8], "area_angstrom2": 38.4, "formula": "C154O14Pt24Si15", "electron_barrier_eV": 3.14, "hole_barrier_eV": 2.15, "interface_energy_J_per_m2": -3.86, "rough_electron_barriers_at_the_semiconductors_upper_and_lower_faces_from_the_field_in_its_middle_eV": [3.05, 3.23], "k_mesh": [6, 6, 1], "largest_force_eV_per_angstrom": 0.193, "relaxation_settled": true, "thickest_mixed_layer_angstrom": 0.0, "contact_atoms": 39, "contact_atoms_over_3.6_angstrom_from_the_semiconductors": 33, "structure_from_the_learned_potential": {"lattice_angstrom": [[-1.259, 6.541, 0.0], [-5.035, -4.361, 0.0], [-2.86, -0.108, 41.74]], "species": ["Pt", "Pt", "Pt", "Pt", "Pt", "Pt", "Si", "Si", "Si", "O", "O", "O", "O", "O", "O", "O", "C", "C", "C", "C", "C", "C", "C", "C", "C", "C", "C", "C", "C", "C", "C", "C", "C", "C", "C", "C", "C", "C", "C", "C", "C", "C", "C", "C", "C", "C", "C", "C", "C", "C", "C", "C", "C", "C", "C", "C", "C", "C", "C", "C", "C", "C", "C", "C", "C", "C", "C", "C", "C", "C", "C", "C", "C", "C", "C", "C", "C", "C", "C", "C", "C", "C", "C", "C", "C", "C", "C", "C", "C", "C", "C", "C", "C", "C", "C", "C", "C", "C", "C", "C", "C", "C", "C", "C", "C", "C", "C", "C", "C", "C", "C", "C", "C", "C", "C", "C", "C", "C", "C", "C", "C", "C", "C", "C", "C", "C", "C", "C", "C", "C", "C", "C", "C", "C", "C", "C", "C", "C", "C", "C", "C", "C", "C", "C", "C", "C", "C", "C", "C", "C", "C", "C", "C", "C", "C", "C", "C", "C", "C", "C", "C", "C", "C", "C", "C", "C", "C", "C", "C", "C", "O", "O", "O", "O", "O", "O", "O", "Si", "Si", "Si", "Pt", "Pt", "Pt", "Pt", "Pt", "Pt", "Si", "Si", "Si", "Pt", "Pt", "Pt", "Pt", "Pt", "Pt", "Si", "Si", "Si", "Pt", "Pt", "Pt", "Pt", "Pt", "Pt", "Si", "Si", "Si"], "cartesian_positions_angstrom": [[-5.254, -1.948, -16.559], [-3.895, 1.647, -16.412], [-2.578, 5.339, -16.325], [-4.507, -3.829, -14.796], [-3.404, -1.39, -14.711], [-5.63, 0.064, -14.699], [-5.173, -1.447, -12.901], [-5.1, 1.567, -12.807], [-2.351, -1.366, -12.752], [-3.808, 2.179, -11.986], [-1.259, 2.192, -11.979], [-3.774, -2.103, -11.955], [-2.508, 4.327, -11.932], [-5.039, 0.013, -11.926], [-2.512, 0.022, -11.928], [-0.039, -0.006, -11.92], [-3.79, 2.181, -10.573], [-1.261, 2.189, -10.567], [-2.526, 4.357, -10.524], [-2.513, 0.005, -10.532], [-6.301, 2.187, -10.526], [-3.789, -2.165, -10.501], [-5.039, 0.006, -10.482], [-2.528, 2.903, -10.041], [-1.26, 0.736, -10.02], [-5.039, 2.912, -10.022], [-3.775, 0.736, -10.017], [-5.048, -1.452, -10.008], [-2.522, -1.448, -9.998], [-1.27, 5.096, -10.0], [-2.525, 2.904, -8.484], [-1.26, 0.732, -8.478], [-5.037, 2.91, -8.476], [-3.778, 0.733, -8.479], [-1.264, 5.092, -8.469], [-2.52, -1.447, -8.466], [-5.044, -1.447, -8.472], [-2.519, 1.454, -7.963], [-1.267, 3.637, -7.961], [-5.036, 1.454, -7.96], [-3.78, 3.638, -7.959], [-3.784, -0.72, -7.954], [-5.04, -2.901, -7.964], [-1.261, -0.721, -7.954], [-2.52, 1.454, -6.421], [-1.267, 3.635, -6.419], [-3.78, 3.634, -6.417], [-3.78, -0.724, -6.413], [-5.038, 1.461, -6.421], [-5.038, -2.904, -6.423], [-1.263, -0.721, -6.414], [-5.042, 0.006, -5.909], [-3.778, 2.181, -5.906], [-2.522, 0.004, -5.903], [-1.262, 2.182, -5.907], [-3.781, -2.18, -5.906], [-0.003, 0.005, -5.907], [-2.523, 4.365, -5.907], [-2.518, 0.003, -4.365], [-3.776, 2.185, -4.367], [-6.296, 2.184, -4.367], [-5.038, 0.0, -4.368], [-3.778, -2.176, -4.368], [-1.261, 2.185, -4.368], [-2.52, 4.359, -4.369], [-5.038, -1.452, -3.855], [-1.262, 5.089, -3.856], [-3.779, 0.73, -3.856], [-5.036, 2.912, -3.854], [-1.261, 0.733, -3.855], [-2.518, 2.909, -3.851], [-2.517, -1.453, -3.855], [-5.036, -1.454, -2.313], [-1.259, 5.088, -2.313], [-3.777, 0.727, -2.313], [-5.036, 2.907, -2.313], [-1.259, 0.727, -2.313], [-2.518, 2.907, -2.313], [-2.518, -1.454, -2.313], [-3.777, -0.727, -1.799], [-5.036, 1.454, -1.799], [-2.518, 1.454, -1.799], [-3.777, 3.634, -1.799], [-5.036, -2.907, -1.799], [-1.259, 3.634, -1.799], [-1.259, -0.727, -1.799], [-3.777, -0.727, -0.257], [-5.036, 1.454, -0.257], [-2.518, 1.454, -0.257], [-3.777, 3.634, -0.257], [-5.036, -2.907, -0.257], [-1.259, 3.634, -0.257], [-1.259, -0.727, -0.257], [-2.518, 0.0, 0.257], [-3.777, 2.18, 0.257], [-1.259, 2.18, 0.257], [-2.518, 4.361, 0.257], [-3.777, -2.18, 0.257], [-5.036, 0.0, 0.257], [-1.259, 6.541, 0.257], [-2.518, 0.0, 1.799], [-3.777, 2.18, 1.799], [-1.259, 2.18, 1.799], [-2.518, 4.361, 1.799], [-3.777, -2.18, 1.799], [-5.036, 0.0, 1.799], [-1.259, 6.541, 1.799], [-1.259, 0.727, 2.313], [-2.518, 2.907, 2.313], [-5.036, -1.454, 2.313], [-1.259, 5.088, 2.313], [-2.518, -1.454, 2.313], [-3.777, 0.727, 2.313], [-5.036, 2.907, 2.313], [-1.26, 0.73, 3.853], [-2.517, 2.906, 3.856], [-5.033, -1.452, 3.855], [-1.261, 5.086, 3.854], [-2.52, -1.456, 3.852], [-3.777, 0.726, 3.854], [-5.034, 2.906, 3.856], [-2.52, 1.453, 4.368], [-5.034, -2.908, 4.364], [-1.257, 3.633, 4.367], [-1.262, -0.726, 4.367], [-3.774, -0.727, 4.369], [-3.776, 3.634, 4.365], [-5.037, 1.452, 4.364], [-1.258, -0.727, 5.908], [-3.773, -0.726, 5.908], [-5.035, -2.907, 5.905], [-1.262, 3.632, 5.906], [-2.52, 1.453, 5.905], [-3.779, 3.633, 5.902], [-5.037, 1.451, 5.903], [-2.513, 0.002, 6.419], [-2.523, 4.36, 6.416], [-5.034, -4.362, 6.417], [-5.036, -0.001, 6.416], [-1.261, 2.178, 6.414], [-3.776, -2.182, 6.421], [-3.778, 2.18, 6.413], [-2.517, 0.002, 7.957], [-6.29, 2.176, 7.959], [-5.038, -0.003, 7.956], [-2.517, 4.36, 7.961], [-3.78, -2.181, 7.962], [-1.266, 2.178, 7.953], [-3.77, 2.182, 7.958], [-1.255, 0.724, 8.47], [-5.046, -1.456, 8.471], [-5.031, 2.904, 8.472], [-1.26, 5.082, 8.48], [-3.775, 0.724, 8.466], [-2.519, -1.451, 8.473], [-2.515, 2.911, 8.486], [-1.265, 0.718, 10.006], [-5.034, 2.899, 10.012], [-5.043, -1.453, 10.006], [-1.268, 5.083, 10.019], [-3.783, 0.724, 10.006], [-2.513, -1.459, 10.017], [-2.516, 2.906, 10.036], [-5.036, -2.912, 10.487], [-3.782, -0.734, 10.49], [-1.262, -0.727, 10.541], [-5.04, 1.443, 10.524], [-3.775, 3.63, 10.543], [-2.521, 1.449, 10.534], [-1.26, 3.636, 10.561], [-1.27, -0.719, 11.95], [-5.012, 1.472, 11.922], [-5.029, -2.928, 11.948], [-2.531, 1.457, 11.935], [-3.757, 3.632, 11.952], [-3.808, -0.742, 11.953], [-1.26, 3.627, 11.972], [-1.379, 0.686, 12.769], [-3.679, -2.261, 12.815], [-5.177, 0.115, 12.822], [-4.285, -1.409, 14.773], [-0.805, 0.875, 14.894], [-5.258, 1.045, 14.922], [-2.855, 0.21, 16.451], [-1.387, 3.527, 16.519], [-5.017, 3.134, 16.644], [-4.321, -1.307, 17.54], [-0.587, -0.654, 16.86], [-3.059, 2.279, 17.567], [-2.084, -1.959, 18.339], [-4.896, 0.9, 18.356], [-0.975, 1.383, 18.34], [-4.312, -1.332, 19.99], [-0.543, -0.614, 20.13], [-3.054, 2.296, 20.045], [-0.948, 1.57, 20.913], [-2.213, -2.052, 20.938], [-4.736, 0.836, 20.935], [-3.881, -3.503, 21.806], [-1.364, 3.732, 21.838], [-2.643, 0.131, 21.857], [-0.89, 1.586, 23.501], [-2.203, -2.068, 23.484], [-4.745, 0.856, 23.498], [-2.574, 0.113, 24.409], [-3.902, -3.474, 24.533], [-1.312, 3.743, 24.499]]}, "structure_relaxed_in_r2scan": {"lattice_angstrom": [[-1.259, 6.541, 0.0], [-5.035, -4.361, 0.0], [-2.951, -0.021, 41.849]], "species": ["Pt", "Pt", "Pt", "Pt", "Pt", "Pt", "Si", "Si", "Si", "O", "O", "O", "O", "O", "O", "O", "C", "C", "C", "C", "C", "C", "C", "C", "C", "C", "C", "C", "C", "C", "C", "C", "C", "C", "C", "C", "C", "C", "C", "C", "C", "C", "C", "C", "C", "C", "C", "C", "C", "C", "C", "C", "C", "C", "C", "C", "C", "C", "C", "C", "C", "C", "C", "C", "C", "C", "C", "C", "C", "C", "C", "C", "C", "C", "C", "C", "C", "C", "C", "C", "C", "C", "C", "C", "C", "C", "C", "C", "C", "C", "C", "C", "C", "C", "C", "C", "C", "C", "C", "C", "C", "C", "C", "C", "C", "C", "C", "C", "C", "C", "C", "C", "C", "C", "C", "C", "C", "C", "C", "C", "C", "C", "C", "C", "C", "C", "C", "C", "C", "C", "C", "C", "C", "C", "C", "C", "C", "C", "C", "C", "C", "C", "C", "C", "C", "C", "C", "C", "C", "C", "C", "C", "C", "C", "C", "C", "C", "C", "C", "C", "C", "C", "C", "C", "C", "C", "C", "C", "C", "C", "O", "O", "O", "O", "O", "O", "O", "Si", "Si", "Si", "Pt", "Pt", "Pt", "Pt", "Pt", "Pt", "Si", "Si", "Si", "Pt", "Pt", "Pt", "Pt", "Pt", "Pt", "Si", "Si", "Si", "Pt", "Pt", "Pt", "Pt", "Pt", "Pt", "Si", "Si", "Si"], "cartesian_positions_angstrom": [[-5.194, -2.026, -16.628], [-3.827, 1.574, -16.433], [-2.54, 5.216, -16.406], [-4.507, -3.884, -14.829], [-3.376, -1.429, -14.753], [-5.62, -0.018, -14.708], [-5.145, -1.453, -12.914], [-5.108, 1.557, -12.849], [-2.362, -1.359, -12.778], [-3.818, 2.166, -11.998], [-1.233, 2.185, -11.981], [-3.774, -2.105, -11.945], [-2.522, 4.338, -11.941], [-5.043, 0.007, -11.928], [-2.514, 0.022, -11.929], [-0.02, -0.017, -11.913], [-3.79, 2.176, -10.591], [-1.251, 2.18, -10.575], [-2.524, 4.358, -10.54], [-2.514, 0.004, -10.54], [-6.296, 2.175, -10.53], [-3.78, -2.17, -10.501], [-5.035, 0.003, -10.493], [-2.522, 2.901, -10.061], [-1.257, 0.727, -10.032], [-5.035, 2.907, -10.029], [-3.774, 0.733, -10.027], [-5.039, -1.453, -10.014], [-2.517, -1.449, -10.006], [-1.264, 5.084, -10.006], [-2.522, 2.901, -8.498], [-1.264, 0.732, -8.486], [-5.034, 2.909, -8.483], [-3.774, 0.732, -8.485], [-1.261, 5.086, -8.472], [-2.519, -1.454, -8.475], [-5.04, -1.454, -8.475], [-2.52, 1.456, -7.966], [-1.264, 3.63, -7.967], [-5.033, 1.455, -7.966], [-3.775, 3.632, -7.967], [-3.778, -0.723, -7.965], [-5.039, -2.909, -7.966], [-1.26, -0.725, -7.964], [-2.518, 1.455, -6.423], [-1.262, 3.633, -6.425], [-3.778, 3.632, -6.424], [-3.778, -0.724, -6.424], [-5.038, 1.455, -6.425], [-5.035, -2.911, -6.423], [-1.259, -0.726, -6.423], [-5.037, 0.001, -5.91], [-3.778, 2.179, -5.909], [-2.518, 0.0, -5.91], [-1.258, 2.18, -5.91], [-3.778, -2.179, -5.911], [0.0, -0.002, -5.906], [-2.519, 4.36, -5.909], [-2.519, 0.001, -4.368], [-3.778, 2.18, -4.368], [-6.296, 2.18, -4.366], [-5.038, -0.0, -4.368], [-3.778, -2.18, -4.368], [-1.259, 2.178, -4.368], [-2.518, 4.359, -4.367], [-5.036, -1.454, -3.855], [-1.26, 5.088, -3.853], [-3.778, 0.726, -3.854], [-5.037, 2.906, -3.855], [-1.26, 0.725, -3.853], [-2.517, 2.905, -3.854], [-2.517, -1.454, -3.855], [-5.036, -1.454, -2.313], [-1.259, 5.088, -2.313], [-3.777, 0.727, -2.313], [-5.036, 2.907, -2.313], [-1.259, 0.727, -2.313], [-2.518, 2.907, -2.313], [-2.518, -1.454, -2.313], [-3.777, -0.727, -1.799], [-5.036, 1.454, -1.799], [-2.518, 1.454, -1.799], [-3.777, 3.634, -1.799], [-5.036, -2.907, -1.799], [-1.259, 3.634, -1.799], [-1.259, -0.727, -1.799], [-3.777, -0.727, -0.257], [-5.036, 1.454, -0.257], [-2.518, 1.454, -0.257], [-3.777, 3.634, -0.257], [-5.036, -2.907, -0.257], [-1.259, 3.634, -0.257], [-1.259, -0.727, -0.257], [-2.518, 0.0, 0.257], [-3.777, 2.18, 0.257], [-1.259, 2.18, 0.257], [-2.518, 4.361, 0.257], [-3.777, -2.18, 0.257], [-5.036, 0.0, 0.257], [-1.259, 6.541, 0.257], [-2.518, 0.0, 1.799], [-3.777, 2.18, 1.799], [-1.259, 2.18, 1.799], [-2.518, 4.361, 1.799], [-3.777, -2.18, 1.799], [-5.036, 0.0, 1.799], [-1.259, 6.541, 1.799], [-1.259, 0.727, 2.313], [-2.518, 2.907, 2.313], [-5.036, -1.454, 2.313], [-1.259, 5.088, 2.313], [-2.518, -1.454, 2.313], [-3.777, 0.727, 2.313], [-5.036, 2.907, 2.313], [-1.26, 0.727, 3.855], [-2.516, 2.906, 3.854], [-5.035, -1.455, 3.854], [-1.258, 5.089, 3.855], [-2.517, -1.456, 3.854], [-3.775, 0.724, 3.854], [-5.034, 2.907, 3.855], [-2.518, 1.454, 4.37], [-5.035, -2.908, 4.371], [-1.258, 3.634, 4.368], [-1.259, -0.728, 4.37], [-3.775, -0.73, 4.368], [-3.774, 3.632, 4.37], [-5.032, 1.453, 4.37], [-1.261, -0.726, 5.912], [-3.777, -0.727, 5.909], [-5.037, -2.908, 5.913], [-1.259, 3.634, 5.91], [-2.517, 1.452, 5.911], [-3.775, 3.634, 5.912], [-5.033, 1.454, 5.912], [-2.519, -0.002, 6.426], [-2.517, 4.36, 6.427], [-5.034, -4.363, 6.424], [-5.035, -0.0, 6.424], [-1.261, 2.181, 6.425], [-3.776, -2.181, 6.422], [-3.773, 2.181, 6.424], [-2.518, -0.003, 7.965], [-6.292, 2.178, 7.964], [-5.037, 0.003, 7.964], [-2.516, 4.357, 7.971], [-3.775, -2.18, 7.963], [-1.261, 2.18, 7.967], [-3.774, 2.18, 7.968], [-1.257, 0.725, 8.472], [-5.038, -1.453, 8.472], [-5.032, 2.906, 8.478], [-1.261, 5.086, 8.486], [-3.773, 0.725, 8.479], [-2.514, -1.457, 8.482], [-2.516, 2.907, 8.493], [-1.259, 0.729, 10.006], [-5.029, 2.897, 10.018], [-5.041, -1.456, 10.013], [-1.26, 5.088, 10.027], [-3.772, 0.728, 10.019], [-2.513, -1.453, 10.028], [-2.518, 2.912, 10.051], [-5.029, -2.915, 10.495], [-3.781, -0.729, 10.499], [-1.257, -0.718, 10.541], [-5.031, 1.444, 10.538], [-3.78, 3.634, 10.556], [-2.512, 1.455, 10.55], [-1.257, 3.642, 10.574], [-1.265, -0.72, 11.939], [-5.007, 1.464, 11.921], [-5.038, -2.93, 11.944], [-2.52, 1.454, 11.943], [-3.773, 3.634, 11.956], [-3.816, -0.749, 11.948], [-1.246, 3.647, 11.977], [-1.379, 0.67, 12.795], [-3.694, -2.261, 12.836], [-5.155, 0.12, 12.859], [-4.295, -1.462, 14.793], [-0.766, 0.77, 14.915], [-5.131, 1.061, 14.931], [-2.86, 0.198, 16.496], [-1.379, 3.63, 16.57], [-5.083, 3.124, 16.729], [-4.345, -1.284, 17.591], [-0.609, -0.609, 17.028], [-3.054, 2.288, 17.539], [-2.12, -1.98, 18.354], [-4.867, 0.911, 18.403], [-0.983, 1.466, 18.376], [-4.33, -1.316, 20.052], [-0.578, -0.586, 20.118], [-3.068, 2.318, 20.082], [-0.972, 1.589, 20.982], [-2.228, -2.042, 20.983], [-4.758, 0.864, 20.972], [-3.901, -3.493, 21.871], [-1.376, 3.764, 21.892], [-2.665, 0.141, 21.904], [-0.944, 1.599, 23.566], [-2.222, -2.048, 23.546], [-4.779, 0.86, 23.571], [-2.608, 0.109, 24.489], [-3.944, -3.48, 24.552], [-1.345, 3.758, 24.575]]}}, {"contact_face": "(101)", "contact_strains_percent": [-2.5, -6.8], "area_angstrom2": 38.4, "formula": "C154O14Pt24Si15", "electron_barrier_eV": 3.03, "hole_barrier_eV": 2.27, "interface_energy_J_per_m2": -3.72, "k_mesh": [6, 6, 1], "largest_force_eV_per_angstrom": 0.312, "relaxation_settled": true, "thickest_mixed_layer_angstrom": 0.0, "contact_atoms": 39, "contact_atoms_over_3.6_angstrom_from_the_semiconductors": 33, "structure_from_the_learned_potential": {"lattice_angstrom": [[-1.259, 6.541, 0.0], [-5.035, -4.361, 0.0], [0.196, 2.34, 41.102]], "species": ["Pt", "Pt", "Pt", "Pt", "Pt", "Pt", "Si", "Si", "Si", "O", "O", "O", "O", "O", "O", "O", "C", "C", "C", "C", "C", "C", "C", "C", "C", "C", "C", "C", "C", "C", "C", "C", "C", "C", "C", "C", "C", "C", "C", "C", "C", "C", "C", "C", "C", "C", "C", "C", "C", "C", "C", "C", "C", "C", "C", "C", "C", "C", "C", "C", "C", "C", "C", "C", "C", "C", "C", "C", "C", "C", "C", "C", "C", "C", "C", "C", "C", "C", "C", "C", "C", "C", "C", "C", "C", "C", "C", "C", "C", "C", "C", "C", "C", "C", "C", "C", "C", "C", "C", "C", "C", "C", "C", "C", "C", "C", "C", "C", "C", "C", "C", "C", "C", "C", "C", "C", "C", "C", "C", "C", "C", "C", "C", "C", "C", "C", "C", "C", "C", "C", "C", "C", "C", "C", "C", "C", "C", "C", "C", "C", "C", "C", "C", "C", "C", "C", "C", "C", "C", "C", "C", "C", "C", "C", "C", "C", "C", "C", "C", "C", "C", "C", "C", "C", "C", "C", "C", "C", "C", "C", "O", "O", "O", "O", "O", "O", "O", "Si", "Si", "Si", "Pt", "Pt", "Pt", "Pt", "Pt", "Pt", "Si", "Si", "Si", "Pt", "Pt", "Pt", "Pt", "Pt", "Pt", "Si", "Si", "Si", "Pt", "Pt", "Pt", "Pt", "Pt", "Pt", "Si", "Si", "Si"], "cartesian_positions_angstrom": [[-3.6, 2.819, -16.248], [-1.074, -0.071, -16.262], [-3.531, 0.19, -15.129], [-1.51, 4.043, -15.106], [-4.762, -2.256, -15.04], [-5.329, 1.886, -14.415], [-1.403, 3.77, -12.86], [-3.686, 0.764, -12.822], [-4.791, -3.044, -12.802], [-1.193, 2.219, -12.049], [-5.044, 0.003, -11.978], [-2.525, 0.005, -11.949], [-3.762, 2.166, -11.943], [-2.545, 4.373, -11.923], [-3.742, -2.17, -11.924], [-0.042, -0.015, -11.9], [-2.521, 0.007, -10.55], [-3.773, 2.174, -10.54], [-2.518, 4.363, -10.534], [-3.769, -2.186, -10.531], [-1.246, 2.193, -10.531], [-5.035, 0.003, -10.501], [-0.006, 0.006, -10.512], [-2.517, 2.909, -10.028], [-1.26, 0.736, -10.019], [-2.516, -1.451, -10.029], [-5.028, -1.453, -10.01], [-3.769, 0.732, -10.006], [-5.032, 2.904, -10.003], [-1.262, 5.093, -10.008], [-1.264, 0.732, -8.474], [-2.514, 2.902, -8.477], [-2.514, -1.455, -8.486], [-5.042, -1.462, -8.464], [-3.776, 0.726, -8.467], [-5.027, 2.903, -8.467], [-1.264, 5.083, -8.471], [-5.034, -2.916, -7.954], [-1.262, -0.726, -7.958], [-3.771, 3.636, -7.958], [-2.514, 1.453, -7.95], [-1.261, 3.631, -7.953], [-3.776, -0.732, -7.97], [-5.04, 1.446, -7.954], [-5.036, -2.906, -6.414], [-1.258, -0.728, -6.416], [-3.779, -0.729, -6.43], [-1.257, 3.627, -6.415], [-2.522, 1.453, -6.41], [-3.773, 3.63, -6.417], [-5.039, 1.451, -6.416], [-0.0, 0.0, -5.902], [-2.521, -0.004, -5.909], [-2.516, 4.357, -5.905], [-3.773, -2.179, -5.909], [-1.261, 2.175, -5.898], [-3.782, 2.178, -5.902], [-5.035, -0.003, -5.904], [-2.519, 4.358, -4.366], [-2.516, -0.001, -4.37], [-5.037, -4.362, -4.362], [-3.774, -2.179, -4.369], [-3.781, 2.177, -4.363], [-1.26, 2.18, -4.36], [-5.036, -0.002, -4.365], [-5.033, -1.456, -3.851], [-1.26, 5.086, -3.853], [-3.775, 0.722, -3.852], [-5.038, 2.91, -3.851], [-1.26, 0.726, -3.852], [-2.522, 2.905, -3.851], [-2.516, -1.453, -3.853], [-5.036, -1.454, -2.313], [-1.259, 5.088, -2.313], [-3.777, 0.727, -2.313], [-5.036, 2.907, -2.313], [-1.259, 0.727, -2.313], [-2.518, 2.907, -2.313], [-2.518, -1.454, -2.313], [-3.777, -0.727, -1.799], [-5.036, 1.454, -1.799], [-2.518, 1.454, -1.799], [-3.777, 3.634, -1.799], [-5.036, -2.907, -1.799], [-1.259, 3.634, -1.799], [-1.259, -0.727, -1.799], [-3.777, -0.727, -0.257], [-5.036, 1.454, -0.257], [-2.518, 1.454, -0.257], [-3.777, 3.634, -0.257], [-5.036, -2.907, -0.257], [-1.259, 3.634, -0.257], [-1.259, -0.727, -0.257], [-2.518, 0.0, 0.257], [-3.777, 2.18, 0.257], [-1.259, 2.18, 0.257], [-2.518, 4.361, 0.257], [-3.777, -2.18, 0.257], [-5.036, 0.0, 0.257], [-1.259, 6.541, 0.257], [-2.518, 0.0, 1.799], [-3.777, 2.18, 1.799], [-1.259, 2.18, 1.799], [-2.518, 4.361, 1.799], [-3.777, -2.18, 1.799], [-5.036, 0.0, 1.799], [-1.259, 6.541, 1.799], [-1.259, 0.727, 2.313], [-2.518, 2.907, 2.313], [-5.036, -1.454, 2.313], [-1.259, 5.088, 2.313], [-2.518, -1.454, 2.313], [-3.777, 0.727, 2.313], [-5.036, 2.907, 2.313], [-1.257, 0.728, 3.852], [-2.517, 2.908, 3.852], [-5.035, -1.452, 3.851], [-1.262, 5.086, 3.853], [-2.522, -1.455, 3.852], [-3.779, 0.732, 3.852], [-5.038, 2.906, 3.853], [-5.035, -2.904, 4.365], [-1.264, -0.727, 4.361], [-3.778, -0.722, 4.362], [-1.258, 3.632, 4.367], [-3.777, 3.632, 4.362], [-5.039, 1.454, 4.366], [-2.517, 1.454, 4.365], [-5.039, -2.911, 5.904], [-1.26, -0.724, 5.902], [-3.781, -0.726, 5.901], [-1.267, 3.637, 5.905], [-3.781, 3.635, 5.902], [-5.032, 1.451, 5.905], [-2.517, 1.454, 5.904], [-5.032, -4.365, 6.417], [-2.526, 4.364, 6.42], [-2.522, 0.0, 6.411], [-3.781, -2.18, 6.413], [-5.04, -0.002, 6.418], [-1.26, 2.183, 6.416], [-3.776, 2.182, 6.417], [-6.292, 2.174, 7.956], [-2.526, 4.361, 7.958], [-2.514, 0.003, 7.951], [-3.779, -2.179, 7.952], [-1.261, 2.18, 7.955], [-5.035, -0.002, 7.958], [-3.776, 2.177, 7.958], [-1.253, 0.728, 8.467], [-5.036, 2.907, 8.465], [-5.039, -1.458, 8.468], [-2.522, -1.447, 8.468], [-3.774, 0.723, 8.47], [-2.518, 2.908, 8.475], [-1.263, 5.082, 8.471], [-1.264, 0.722, 10.008], [-5.039, -1.457, 10.008], [-5.034, 2.898, 10.01], [-2.517, -1.456, 10.008], [-3.774, 0.731, 10.014], [-2.519, 2.911, 10.022], [-1.261, 5.088, 10.014], [-3.78, -0.728, 10.486], [-5.033, -2.917, 10.501], [-3.782, 3.631, 10.522], [-1.261, -0.723, 10.534], [-2.512, 1.458, 10.541], [-1.263, 3.641, 10.534], [-5.036, 1.447, 10.537], [-3.77, 3.614, 11.917], [-2.508, 1.47, 11.944], [-1.271, 3.628, 11.934], [-3.808, -0.747, 11.934], [-1.254, -0.71, 11.946], [-5.031, 1.458, 11.956], [-5.021, -2.92, 11.985], [-1.374, 0.688, 12.801], [-5.166, 0.066, 12.798], [-3.63, -2.233, 12.849], [-4.771, -1.222, 14.657], [-2.097, -1.912, 14.681], [-4.013, 1.426, 14.893], [-1.218, 0.624, 15.068], [-1.236, 4.512, 16.329], [-3.781, -3.026, 16.417], [-0.978, 2.202, 16.874], [-4.423, 1.383, 17.176], [-2.17, -1.304, 17.015], [-4.232, -0.775, 18.037], [-2.885, 2.973, 18.053], [-0.548, 0.093, 18.036], [-0.881, 2.232, 19.762], [-4.632, 1.491, 19.667], [-2.154, -1.408, 19.736], [-0.466, 0.047, 20.56], [-4.236, -0.682, 20.63], [-2.967, 2.958, 20.62], [-3.82, -2.892, 21.492], [-2.566, 0.772, 21.491], [-1.285, 4.446, 21.483], [-0.49, 0.059, 23.162], [-4.234, -0.631, 23.156], [-2.959, 2.936, 23.136], [-1.202, 4.544, 24.233], [-3.789, -2.965, 24.082], [-2.742, 0.842, 24.375]]}, "structure_relaxed_in_r2scan": {"lattice_angstrom": [[-1.259, 6.541, 0.0], [-5.035, -4.361, 0.0], [0.147, 2.409, 41.167]], "species": ["Pt", "Pt", "Pt", "Pt", "Pt", "Pt", "Si", "Si", "Si", "O", "O", "O", "O", "O", "O", "O", "C", "C", "C", "C", "C", "C", "C", "C", "C", "C", "C", "C", "C", "C", "C", "C", "C", "C", "C", "C", "C", "C", "C", "C", "C", "C", "C", "C", "C", "C", "C", "C", "C", "C", "C", "C", "C", "C", "C", "C", "C", "C", "C", "C", "C", "C", "C", "C", "C", "C", "C", "C", "C", "C", "C", "C", "C", "C", "C", "C", "C", "C", "C", "C", "C", "C", "C", "C", "C", "C", "C", "C", "C", "C", "C", "C", "C", "C", "C", "C", "C", "C", "C", "C", "C", "C", "C", "C", "C", "C", "C", "C", "C", "C", "C", "C", "C", "C", "C", "C", "C", "C", "C", "C", "C", "C", "C", "C", "C", "C", "C", "C", "C", "C", "C", "C", "C", "C", "C", "C", "C", "C", "C", "C", "C", "C", "C", "C", "C", "C", "C", "C", "C", "C", "C", "C", "C", "C", "C", "C", "C", "C", "C", "C", "C", "C", "C", "C", "C", "C", "C", "C", "C", "C", "O", "O", "O", "O", "O", "O", "O", "Si", "Si", "Si", "Pt", "Pt", "Pt", "Pt", "Pt", "Pt", "Si", "Si", "Si", "Pt", "Pt", "Pt", "Pt", "Pt", "Pt", "Si", "Si", "Si", "Pt", "Pt", "Pt", "Pt", "Pt", "Pt", "Si", "Si", "Si"], "cartesian_positions_angstrom": [[-3.631, 2.667, -16.332], [-1.07, -0.203, -16.308], [-3.488, 0.067, -15.091], [-1.532, 3.847, -15.123], [-4.67, -2.421, -15.082], [-5.369, 1.701, -14.415], [-1.396, 3.797, -12.875], [-3.715, 0.775, -12.84], [-4.778, -3.066, -12.839], [-1.194, 2.228, -12.067], [-5.047, 0.006, -11.962], [-2.545, 0.017, -11.959], [-3.761, 2.171, -11.938], [-2.539, 4.38, -11.919], [-3.747, -2.183, -11.929], [-0.043, -0.0, -11.885], [-2.527, 0.009, -10.566], [-3.776, 2.172, -10.542], [-2.522, 4.364, -10.537], [-3.769, -2.188, -10.546], [-1.246, 2.19, -10.558], [-5.042, 0.005, -10.505], [-0.006, 0.01, -10.51], [-2.514, 2.903, -10.04], [-1.265, 0.737, -10.036], [-2.519, -1.448, -10.033], [-5.032, -1.451, -10.026], [-3.778, 0.726, -10.012], [-5.032, 2.907, -10.01], [-1.264, 5.094, -10.012], [-1.268, 0.738, -8.485], [-2.516, 2.903, -8.486], [-2.519, -1.448, -8.486], [-5.04, -1.454, -8.478], [-3.782, 0.728, -8.474], [-5.032, 2.907, -8.477], [-1.261, 5.087, -8.473], [-5.036, -2.908, -7.969], [-1.261, -0.721, -7.968], [-3.775, 3.637, -7.968], [-2.522, 1.455, -7.962], [-1.262, 3.631, -7.964], [-3.779, -0.726, -7.969], [-5.038, 1.455, -7.959], [-5.037, -2.906, -6.428], [-1.262, -0.721, -6.424], [-3.779, -0.727, -6.426], [-1.26, 3.636, -6.424], [-2.522, 1.455, -6.423], [-3.776, 3.64, -6.423], [-5.035, 1.457, -6.42], [-0.002, 0.003, -5.912], [-2.521, 0.001, -5.911], [-2.516, 4.365, -5.912], [-3.78, -2.179, -5.911], [-1.26, 2.181, -5.909], [-3.776, 2.185, -5.905], [-5.035, 0.001, -5.906], [-2.518, 4.365, -4.37], [-2.517, 0.003, -4.369], [-5.037, -4.357, -4.371], [-3.777, -2.179, -4.37], [-3.775, 2.185, -4.365], [-1.257, 2.184, -4.366], [-5.036, 0.003, -4.364], [-5.033, -1.451, -3.854], [-1.26, 5.092, -3.852], [-3.775, 0.73, -3.855], [-5.035, 2.909, -3.855], [-1.258, 0.73, -3.854], [-2.516, 2.911, -3.854], [-2.519, -1.452, -3.856], [-5.036, -1.454, -2.313], [-1.259, 5.088, -2.313], [-3.777, 0.727, -2.313], [-5.036, 2.907, -2.313], [-1.259, 0.727, -2.313], [-2.518, 2.907, -2.313], [-2.518, -1.454, -2.313], [-3.777, -0.727, -1.799], [-5.036, 1.454, -1.799], [-2.518, 1.454, -1.799], [-3.777, 3.634, -1.799], [-5.036, -2.907, -1.799], [-1.259, 3.634, -1.799], [-1.259, -0.727, -1.799], [-3.777, -0.727, -0.257], [-5.036, 1.454, -0.257], [-2.518, 1.454, -0.257], [-3.777, 3.634, -0.257], [-5.036, -2.907, -0.257], [-1.259, 3.634, -0.257], [-1.259, -0.727, -0.257], [-2.518, 0.0, 0.257], [-3.777, 2.18, 0.257], [-1.259, 2.18, 0.257], [-2.518, 4.361, 0.257], [-3.777, -2.18, 0.257], [-5.036, 0.0, 0.257], [-1.259, 6.541, 0.257], [-2.518, 0.0, 1.799], [-3.777, 2.18, 1.799], [-1.259, 2.18, 1.799], [-2.518, 4.361, 1.799], [-3.777, -2.18, 1.799], [-5.036, 0.0, 1.799], [-1.259, 6.541, 1.799], [-1.259, 0.727, 2.313], [-2.518, 2.907, 2.313], [-5.036, -1.454, 2.313], [-1.259, 5.088, 2.313], [-2.518, -1.454, 2.313], [-3.777, 0.727, 2.313], [-5.036, 2.907, 2.313], [-1.256, 0.732, 3.853], [-2.517, 2.908, 3.857], [-5.034, -1.45, 3.854], [-1.256, 5.087, 3.853], [-2.517, -1.452, 3.854], [-3.77, 0.73, 3.855], [-5.035, 2.909, 3.853], [-5.032, -2.903, 4.367], [-1.255, -0.723, 4.361], [-3.774, -0.724, 4.368], [-1.257, 3.635, 4.371], [-3.776, 3.635, 4.371], [-5.031, 1.454, 4.367], [-2.513, 1.455, 4.368], [-5.032, -2.907, 5.908], [-1.254, -0.725, 5.903], [-3.777, -0.723, 5.911], [-1.257, 3.639, 5.911], [-3.773, 3.639, 5.912], [-5.03, 1.454, 5.909], [-2.511, 1.459, 5.907], [-5.031, -4.362, 6.421], [-2.514, 4.364, 6.426], [-2.512, 0.004, 6.419], [-3.773, -2.178, 6.426], [-5.034, 0.003, 6.428], [-1.253, 2.186, 6.422], [-3.77, 2.184, 6.419], [-6.288, 2.182, 7.959], [-2.516, 4.362, 7.969], [-2.516, 0.005, 7.961], [-3.772, -2.176, 7.966], [-1.256, 2.183, 7.963], [-5.033, 0.004, 7.97], [-3.772, 2.184, 7.962], [-1.252, 0.728, 8.473], [-5.033, 2.907, 8.475], [-5.033, -1.453, 8.477], [-2.513, -1.446, 8.481], [-3.771, 0.733, 8.48], [-2.512, 2.907, 8.487], [-1.259, 5.093, 8.48], [-1.249, 0.732, 10.018], [-5.034, -1.452, 10.018], [-5.028, 2.906, 10.021], [-2.508, -1.447, 10.021], [-3.764, 0.727, 10.025], [-2.51, 2.914, 10.035], [-1.254, 5.096, 10.024], [-3.772, -0.731, 10.505], [-5.024, -2.91, 10.521], [-3.771, 3.637, 10.527], [-1.251, -0.712, 10.55], [-2.502, 1.46, 10.552], [-1.256, 3.649, 10.556], [-5.025, 1.449, 10.546], [-3.784, 3.623, 11.902], [-2.51, 1.467, 11.947], [-1.254, 3.656, 11.947], [-3.804, -0.737, 11.944], [-1.263, -0.69, 11.952], [-5.008, 1.456, 11.946], [-5.026, -2.923, 11.993], [-1.381, 0.699, 12.842], [-5.138, 0.083, 12.841], [-3.635, -2.232, 12.866], [-4.766, -1.272, 14.656], [-2.071, -2.35, 14.612], [-4.166, 1.459, 14.805], [-1.311, 0.586, 15.133], [-1.293, 4.39, 16.378], [-3.863, -3.052, 16.504], [-1.013, 2.156, 17.066], [-4.474, 1.331, 17.135], [-2.282, -1.161, 16.636], [-4.193, -0.792, 18.036], [-2.99, 2.942, 18.074], [-0.672, -0.036, 18.022], [-0.918, 2.171, 19.726], [-4.715, 1.435, 19.666], [-2.216, -1.469, 19.791], [-0.521, -0.017, 20.573], [-4.302, -0.729, 20.65], [-3.03, 2.891, 20.614], [-3.887, -2.948, 21.519], [-2.62, 0.734, 21.507], [-1.35, 4.371, 21.516], [-0.556, -0.008, 23.194], [-4.29, -0.663, 23.193], [-3.022, 2.864, 23.184], [-1.258, 4.468, 24.259], [-3.856, -3.034, 24.088], [-2.781, 0.786, 24.412]]}}], "notes_on_the_results": {"notes": ["the search could add or remove atoms at the chemical potentials given, as if from a reservoir, and the interface energy includes what that gained; had the two crystals been their only source, with pure elements left over, the same cells would give −3.07 J/m², or less if those elements reacted in turn", "the learned potential has this contact's own cell up to 4% from r²SCAN's, so its choice of cells, and the strain energy that the interface energy rests on, are less sure"]}, "run_times": ["structure search with the learned potential PET-MAD, 2 runs (207 atoms): 1,483 to 1,517 s each on 16 vCPUs (AMD EPYC).", "r²SCAN relaxation in our DFT code, 2 runs (207 atoms): 247 to 388 s each on 16 vCPUs (AMD EPYC, Intel Xeon).", "r²SCAN single point in our DFT code, 2 runs (207 atoms): 1,467 to 1,644 s each on 16 vCPUs (AMD EPYC)."]}